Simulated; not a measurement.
{"formula": "LaC2", "space_group": "I4/mmm", "property": "relaxed structure and ground state", "method": {"name": "rev-vdW-DF2", "program": "VASP 6.6.1", "in_general": "The crystal is relaxed with density functional theory in VASP, a plane-wave PAW code, using rev-vdW-DF2, a nonlocal van der Waals functional, with spin. DFT starts from a learned potential's guess (PET-MAD or PET-OMat) where that lies near the starting structure, and from the starting structure too where the guess goes far. A few collinear magnetic orders are tried wherever a moment survives, and the relaxation keeps the starting symmetry unless such an order lowers it. All this is at 0 K, for perfectly ordered crystals, without zero-point energy, spin–orbit coupling or a Hubbard U. VASP gives the energies, forces and stresses, and our own optimiser moves the atoms and the cell, with the stress corrected for the finite cutoff."}, "values": {"volume_Å3_per_atom": 16.8, "density_g_per_cm3": 5.37, "formation_energy_eV_per_atom": -0.242, "band_gap_eV": 0.0, "magnetic_order": "none"}, "structure": {"cell": {"a": 3.92, "c": 6.562}, "sites": [["La", "2a", 0, 0, 0], ["C", "4e", 0, 0, 0.4014]], "relaxed_in": "rev-vdW-DF2", "starting_structure": "a measured one from the Crystallography Open Database", "before_relaxation": {"space_group": "I4/mmm", "cell": {"a": 3.934, "c": 6.572}, "sites": [["La", "2a", 0, 0, 0], ["C", "4e", 0, 0, 0.403]]}}, "measured": ["Measured at an unlisted temperature: a = 3.934 Å and c = 6.572 Å (Atoji et al., Journal of the American Chemical Society 80, 1804, 1958; COD 4124622). The relaxed volume is 0.9% smaller. In the measured cell, the relaxed fractional coordinates put every atom within 0.02 Å of its measured place."], "notes_on_the_results": {"notes": ["Relaxed LaC₂: space group I4/mmm, 3 atoms in the primitive cell, 16.80 Å³ per atom, 5.37 g/cm³", "Neighbours: La has 10 C (2 at 2.63 and 8 at 2.85 Å) and 4 La at 3.92 Å. C has 1 C at 1.29 Å and 5 La (1 at 2.63 and 4 at 2.85 Å).", "Formation energy: −0.242 eV per atom, from double hcp La (space group P6_3/mmc) and graphite (space group P6_3/mmc).", "Magnetism: no moments. No lower state came from starting with parallel spins.", "Band gap (rev-vdW-DF2): none, so it is a metal. The density of states at the Fermi level, averaged over about 0.1 eV, is 0.36 per eV per atom."]}, "run_times": {"this_calculation": ["VASP, rev-vdW-DF2 single point, 3 runs (3 atoms, light settings): from 16 s (432 k-points) to 25 s (432 k-points, spin-polarised) on 16 vCPUs, summing to 59 s.", "The learned potential PET-OMat, finite-difference Hessian to precondition DFT's relaxation, 2 runs (3 atoms): 8 to 9 s each on 4 vCPUs (Intel Xeon).", "VASP, rev-vdW-DF2 relaxation, 2 runs (3 atoms): 45 s (432 k-points, 4 steps) and 1.8 min (2,304 k-points, 3 steps) on 16 vCPUs (AMD EPYC).", "VASP, rev-vdW-DF2 single point with band energies (3 atoms, 800 k-points, bands at 187 k-points): 34 s on 16 vCPUs (Intel Xeon).", "Together these used 66 vCPU-minutes."]}}